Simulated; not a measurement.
{"formula": "RuSn2", "space_group": "I4/mcm", "property": "electron–phonon coupling and superconductivity", "method": {"name": "Harmonic phonons and their coupling to the electrons by linear response in r²SCAN, without spin–orbit coupling, and then the isotropic Eliashberg equations, with an assumed μ* of 0.13, the conventional value (arXiv:cond-mat/9604124), which we take at the phonons' root mean square energy", "program": "dft", "known_error": "In our tests on 39 superconductors it gave 0.3 to 5.5 times the measured transition temperature, and typically 1.3 times, on 20 its λ was typically 1.5 times the value inferred from experiment, and a few metals that hardly superconduct, or don't, got transitions of up to 12 K."}, "notes": ["The mesh of phonons stands for a supercell 12 Å wide. The electrons' smearing of 0.4 eV, with which the phonons were calculated, can hide a weak charge-density wave. For the sums over the Fermi surface, the phonons and their coupling were interpolated onto a much denser mesh.", "Our own script gets the gap at 0 K, which is Δ and not 2Δ, from the isotropic transition by Mitrović's fit, the coherence length from that gap, and the penetration depth from λ and the plasma energy, as means over directions for a crystal without defects."], "caution": "Some of these results are doubtful; see the notes after them.", "values": {"electron_phonon_coupling_lambda": 0.49, "lambda_by_the_element_that_moves": {"Ru": 0.21, "Sn": 0.28}, "three_lowest_branches_share_of_lambda_percent": 43, "most_strongly_coupled_share_of_the_zone_that_gives_half_of_lambda_percent": 40, "superconducting_temperature_K": 0.72, "superconducting_temperature_at_other_mu_star_K": {"0.10": 1.3, "0.16": 0.36}, "superconducting_temperature_anisotropic_K": 0.87, "superconducting_temperature_by_mcmillans_formula_K": 0.83, "superconducting_temperature_by_allen_and_dynes_formula_K": 0.84, "superconducting_gap_meV": 0.11, "london_penetration_depth_nm": 43, "coherence_length_nm": 850, "sommerfeld_coefficient_with_phonon_enhancement_mJ_per_K2_per_mol_of_formula_units": 5.6, "states_of_both_spins_at_fermi_level_per_eV_per_atom": 0.53, "plasma_energy_eV": 5.5, "root_mean_square_fermi_speed_1e6_m_per_s": 0.66, "coupling_weighted_logarithmic_mean_phonon_energy_meV": 11, "coupling_weighted_root_mean_square_phonon_energy_meV": 13, "lambda_times_mean_square_phonon_energy_meV2": 87, "phonon_energy_below_which_half_of_lambda_lies_meV": 11, "highest_phonon_energy_meV": 28}, "structure": {"cell": {"a": 6.381, "c": 5.768}, "sites": [["Ru", "4a", 0, 0, 0.25], ["Sn", "8h", 0.1634, 0.6634, 0]], "relaxed_in": "r²SCAN", "starting_structure": "a calculated one from the Materials Project"}, "ground_state": {"method": "r²SCAN", "program": "dft", "energy_above_hull_meV_per_atom": 68, "magnetic_order": "none"}, "notes_on_the_results": {"notes": ["The density of states is averaged over much less than 0.1 eV, and a mean over that range differs from it.", "The anisotropic transition temperature is from equations that let the gap vary over the Fermi surface, and follow the density of states away from the Fermi level. At a quarter of that temperature, the middle 90% of the states at the Fermi level have gaps of 0.095 to 0.172 meV, a spread of 63% of their mean. With a transition under 1 K, that spread is unsure, and isn't among the values.", "With an eighth of the points on the mesh for the Fermi surface, λ comes out 1% higher, and the transition within 0.1 K. The full mesh's density of states is within 3% of the converged one. The phonons' own mesh wasn't refined. At q = (0.5, 0, 0.5) in the reciprocal axes of the cell that is given, where a distortion would double the primitive cell, the phonons are merely interpolated, so an instability there could be missed."]}, "run_times": {"this_property": ["r²SCAN single point, 2 runs (6 atoms): 5 s (72 k-points) and 10 s (9×9×9 k-mesh) on 4 vCPUs (AMD EPYC).", "r²SCAN relaxation (6 atoms, 7×7×7 k-mesh, 3 steps): 8 s on 4 vCPUs (AMD EPYC).", "r²SCAN DFPT electron–phonon coupling with its ground state, Boltzmann resistivity and Eliashberg equations (6 atoms, 432 k-points, 16-point q-mesh, 8,192-point fine k- and q-mesh): 47 min on 60 vCPUs (Intel Xeon).", "Together these used 47 vCPU-hours."]}}